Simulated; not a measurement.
{"formula": "NbCrPd14", "space_group": "P4/mmm", "property": "magnetic ground state among collinear orders", "method": {"name": "r²SCAN", "program": "dft", "known_error": "On metals of V to Ni other than oxides and halides in our tests, it told rightly whether a magnet has a net moment or is an antiferromagnet in 82 of 96, made strong magnets' net moments 14% too large on average, and gave moments to 13 of 22 that have no magnetic order. Its competing phases and elements may have used any of our builds. Put on one zero, their energies agreed within 0.13 meV per atom in nine of ten, but about one magnetic run in fifty ended in another state."}, "notes": ["The moments are spins alone, and a site's is that within a sphere whose radius is about 0.4 of its atom's shortest bond.", "A label such as Pd4 counts that element's sites, in the structure's order.", "r²SCAN puts the magnetic metals Cr, Fe and Co too low in energy beside many of their compounds, so one that has been made can seem unstable, most of all where that element is among its competing phases.", "Plain r²SCAN's moments in the antiferromagnetic metals that we tested were about right where the measured ones are large, but 1 to 2 μB too high where those are about 2 μB or less. Plain r²SCAN also gives moments, small or large, to many metals that have no magnetic order."], "caution": "Some of these results are doubtful; see the notes after them.", "structure": {"cell": {"a": 5.543, "c": 7.799}, "sites": [["Nb", "1a", 0, 0, 0], ["Cr", "1c", 0.5, 0.5, 0], ["Pd", "1b", 0, 0, 0.5], ["Pd", "1d", 0.5, 0.5, 0.5], ["Pd", "2e", 0, 0.5, 0.5], ["Pd", "2f", 0, 0.5, 0], ["Pd", "8r", 0.2493, 0.2493, 0.2436]], "relaxed_in": "r²SCAN", "starting_structure": "a calculated one from the Alexandria database"}, "values": {"magnetic_order": "antiferromagnetic", "kind_of_order_is_decided_in_this_method": true, "net_moment_μB_per_formula_unit": 0.0, "site_moments_μB": {"Nb": [0.07, -0.07], "Cr": [3.29, -3.29], "Pd4": [0.04, -0.04]}, "list_of_orders": [{"order": "the ground state's order (spins opposed in none of the Cr–Cr pairs at 5.54 Å and all at 7.80 Å)", "energy_meV_per_magnetic_atom": -36}, {"order": "spins opposed in half of the Cr–Cr pairs at 5.54 Å and none at 7.80 Å", "energy_meV_per_magnetic_atom": -26}, {"order": "spins opposed in half of the Cr–Cr pairs at 5.54 Å and all at 7.80 Å", "energy_meV_per_magnetic_atom": -9.3}, {"order": "spins opposed in all of the Cr–Cr pairs at 5.54 Å and all at 7.80 Å", "energy_meV_per_magnetic_atom": -7.8}, {"order": "parallel spins", "energy_meV_per_magnetic_atom": 0}]}, "ground_state": {"method": "r²SCAN", "program": "dft", "energy_above_hull_meV_per_atom": 25}, "notes_on_the_results": {"notes": ["By their coarse meshes of k-points, the list's energies can be several meV off.", "Spins are parallel out to 5.54 Å, and opposed in all of the Cr–Cr pairs at 7.80 Å and in none at 7.84 Å. The spins form alternating (001) layers, 7.8 Å apart.", "This is the lowest state found from six collinear starts. The list's distances and energies, per Cr, are from rougher runs with fewer k-points, on the structure relaxed from parallel spins. With the full k-points, and relaxed only where that promised a gain, this state lies 41 meV per Cr below parallel spins. Relaxing this order promised next to no gain, so its structure is the one to which the parallel start relaxed. The list leaves out further states, from −2.5 up."]}}